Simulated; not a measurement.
{"formula": "Ga27As26N", "space_group": "P1", "property": "point defect", "of": {"defect": "Mg on Ga's site", "site": ["Ga", "1a", 0.7044, 0.3786, 0.3759]}, "method": {"name": "HSE06 supercell at one k-point, with the atoms held where r²SCAN left them after a search in PBEsol, and corrected for its size", "program": "VASP 6.6.1, with our DFT code for the band gap and the permittivities, and pydefect 0.10.1 for the correction", "known_error": "Only two deep acceptors' levels were checked, which were 0.06 and 0.13 eV deeper than measured."}, "notes": ["But for a few atoms, the crystal's cell is nearly 27 copies of a smaller one. The smaller cell's bands and phonon branches are folded into this one's zone, so a gap may be direct, or a state or mode lie at Γ, only by that folding.", "Only the nearest neighbours are listed, so longer bonds may be left out.", "A shallow level's depth isn't the hybrid's own, since the model takes its mass and permittivity from the study in r²SCAN."], "caution": "Some of these results are doubtful; see the notes after them.", "values": {"host_band_gap_eV": 1.07, "stable_charges": [0, -1], "transition_levels": [{"charges": "0/-1", "above_valence_band_eV": 0.02, "below_conduction_band_eV": 1.04, "kind": "shallow acceptor"}]}, "structure": {"cell": {"a": 6.882, "b": 13.181, "c": 14.335, "alpha": 67.9, "beta": 85.42, "gamma": 85.01}, "sites": [["Ga", "1a", 0, 0, 0], ["Ga", "1a", 0.0177, 0.1609, 0.4059], ["Ga", "1a", 0.0405, 0.0774, 0.6989], ["Ga", "1a", 0.1148, 0.2237, 0.1156], ["Ga", "1a", 0.1475, 0.2975, 0.8168], ["Ga", "1a", 0.1812, 0.3713, 0.5194], ["Ga", "1a", 0.2198, 0.4449, 0.2231], ["Ga", "1a", 0.2599, 0.5225, 0.9256], ["Ga", "1a", 0.2938, 0.5942, 0.6295], ["Ga", "1a", 0.3386, 0.6636, 0.334], ["Ga", "1a", 0.3704, 0.7435, 0.0373], ["Ga", "1a", 0.4067, 0.8224, 0.7366], ["Ga", "1a", 0.4372, 0.8952, 0.4421], ["Ga", "1a", 0.482, 0.9686, 0.1477], ["Ga", "1a", 0.5194, 0.041, 0.8449], ["Ga", "1a", 0.573, 0.1292, 0.5289], ["Ga", "1a", 0.605, 0.1901, 0.2831], ["Ga", "1a", 0.6293, 0.2587, 0.9705], ["Ga", "1a", 0.6667, 0.3339, 0.6692], ["Ga", "1a", 0.7044, 0.3786, 0.3759], ["Ga", "1a", 0.7416, 0.4822, 0.0754], ["Ga", "1a", 0.7755, 0.5571, 0.7779], ["Ga", "1a", 0.8087, 0.6281, 0.4793], ["Ga", "1a", 0.8485, 0.6998, 0.1887], ["Ga", "1a", 0.8888, 0.7797, 0.8882], ["Ga", "1a", 0.9213, 0.8525, 0.5898], ["Ga", "1a", 0.9612, 0.9253, 0.2972], ["As", "1a", 0.0252, 0.804, 0.0298], ["As", "1a", 0.0615, 0.8817, 0.7291], ["As", "1a", 0.0897, 0.9627, 0.4333], ["As", "1a", 0.1371, 0.0294, 0.1391], ["As", "1a", 0.1745, 0.1032, 0.8408], ["As", "1a", 0.2103, 0.1797, 0.5378], ["As", "1a", 0.2466, 0.2488, 0.259], ["As", "1a", 0.2868, 0.3262, 0.9562], ["As", "1a", 0.3226, 0.3991, 0.6586], ["As", "1a", 0.368, 0.4664, 0.363], ["As", "1a", 0.3983, 0.5482, 0.066], ["As", "1a", 0.4342, 0.6257, 0.7666], ["As", "1a", 0.4671, 0.6983, 0.4716], ["As", "1a", 0.5096, 0.7718, 0.1768], ["As", "1a", 0.5456, 0.8452, 0.8783], ["As", "1a", 0.5833, 0.927, 0.577], ["As", "1a", 0.6216, 0.9983, 0.2883], ["As", "1a", 0.6572, 0.0671, 0.9875], ["As", "1a", 0.6947, 0.1435, 0.6832], ["As", "1a", 0.7669, 0.2855, 0.1136], ["As", "1a", 0.8032, 0.3612, 0.8104], ["As", "1a", 0.836, 0.4308, 0.5079], ["As", "1a", 0.8742, 0.5021, 0.2193], ["As", "1a", 0.9155, 0.5848, 0.917], ["As", "1a", 0.9494, 0.6567, 0.6188], ["As", "1a", 0.9932, 0.7295, 0.3248], ["N", "1a", 0.7264, 0.2146, 0.3984]], "relaxed_in": "r²SCAN", "starting_structure": "a calculated one from the Open Quantum Materials Database"}, "ground_state": {"method": "r²SCAN", "program": "our DFT code", "energy_above_hull_meV_per_atom": 28, "magnetic_order": "none"}, "notes_on_the_results": {"notes": ["Charges from +1 to −1 were calculated, in a supercell of 108 atoms whose images lie 13.8 Å apart. There, at one mean-value k-point, away from Γ, VASP relaxed twelve defect structures with PBEsol, and then, with r²SCAN, the best at each charge that the defect held. A relaxation stops, often at its first step in the second functional, once it is predicted to gain under 4 meV more in the first or 8 meV in the second, and that gain is counted. One that runs out of steps may have up to 50 meV left. The size correction (after Kumagai and Oba) uses a static permittivity of 14.1. Of three sites it is on the one that is lowest at a charge of −1, by 0.63 and 0.74 eV in PBEsol. Its other charges were started only there, and on another site its levels may differ. Of the 27 sites that Ga has, only three were calculated.", "VASP then ran HSE06 on two of the defect's structures and on the perfect cell, with the atoms held. Those are the states that were stable in r²SCAN or might become so, and the hybrid hasn't tested any other charge. The valence-band top is the perfect cell's highest level, moved by r²SCAN's step from its k-point to the true top, and the gap of 1.1 eV is HSE06's by our DFT code.", "As the Fermi level rises through the gap, the defect's charge goes from 0 to −1. (0/−1) is shallow: no deeper state of its hole was found, and a hydrogen-like model with a calculated band mass of 0.35 free-electron masses binds it by roughly 0.024 eV. No positive state was found to be stable in the gap.", "Counting from the valence-band top, the study from r²SCAN's energies, in the same gap, has (0/−1) shallow, about 0.024 eV from the valence-band top by a hydrogen-like model.", "At a charge of −1, it has 1 N at 2.08 Å and 3 As at 2.61 Å, where Ga had 1 N at 2.06 Å and 3 As at 2.49 Å.", "In HSE06 some of the charge is in a band at a charge of 0, so that state is left out.", "These further numbers aren't settled. A state at a charge of 0 isn't counted, since some of the charge is in a band. If it is counted, then by HSE06's own states, at 0 and −1, (0/−1) lies 0.15 eV inside the valence band. The energy of so spread a hole depends on the cell. At its one k-point, the perfect crystal's highest filled level lies 0.38 eV below the valence-band top, and the hole gains up to 0.05 eV by exchange with itself.", "The remaining notes are on the crystal's structure and ground state.", "At its size, the gap in r²SCAN is typically 20 to 40% too narrow, by our tests, and can be under half the real one."]}, "run_times": {"this_property": ["Our DFT code, r²SCAN single point (54 atoms, 12 k-points): 3.2 min on 4 vCPUs (Intel Xeon Platinum 8375C).", "Our DFT code, HSE06 single point (54 atoms, 4 k-points): 11 min on 32 vCPUs (AMD EPYC).", "Our DFT code, r²SCAN single point with band energies (54 atoms, 20 k-points, bands at 4 k-points): 61 s on 16 vCPUs (AMD EPYC).", "Our DFT code, r²SCAN DFPT Γ-point phonons, permittivity and Born charges with their ground state (54 atoms, 36 k-points, further k-points of its own for the field's response): 2.4 h on 16 vCPUs (AMD EPYC).", "pydefect, finite-size charge corrections, 12 runs: 2 to 3 s each on 4 vCPUs, summing to 25 s.", "Its runs, timed or not, include those on the perfect crystal, and the semilocal search for the defect's structures."]}}